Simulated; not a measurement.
{"series": "Core levels after adsorption of the carboxylic acids, RCOOH, on bare Ge(100), with buckled dimers (p(2×2))", "what_changes": "the group R", "about": "These values are gathered from the members' own records, and the series may have further members that aren't given here. A pair of members is compared in the methods that have both. The methods disagree on it if two put it in opposite orders, each by more than any stated margin, and it's otherwise too close to tell if one is within that margin. Signs are counted likewise. A percentage is null where the mean size is within the margin. Agreement between methods doesn't show that they're right.", "quantities": [{"quantity": "O 1s binding energy from the clean face's vacuum level, in eV", "methods_and_checks": ["Plane-wave PAW DFT in VASP 6.6.1, as the difference of total energies with and without a core hole, corrected on a surface for the hole's periodic images. Each functional takes the same structure, which r²SCAN+rVV10 in our DFT code relaxed, mostly from a learned potential's proposal. Each element's binding energies are tied to one measured line, so the functionals' agreement on their size shows little, and it's their changes between members that test them. The runs have a frozen core, and on our test molecules r²SCAN's 2p shifts of Al, Si, P and S were on average 6 to 7% larger than all-electron PySCF's, by up to 0.6 eV, and some metals' were off by as large a share or more. A small shift whose initial- and final-state parts nearly cancel can be off by a larger one. A member with unlike atoms of an element gives the sort that its note names. Unless the quantity names an element, that atom can be of another element from one member to the next, as the one that binds comes first. Outside metals each face has its own zero, its vacuum level, so a change of binding energy between faces includes that of their potentials, and spectra wouldn't show it as it stands. Members can differ in their site and coverage, and their own records have the known errors."], "members": [{"member": "HCOOH", "note": "1s of O in HCOOH, bonded to C, and to Ge of the surface; its own record has a doubt. Its energy was slow to settle, probably as electrons drifted into a level that the hole pulls down, so every functional's value may include some or all of that transfer.", "HSE06": 537.94, "PBEsol": 537.97}, {"member": "AcOH", "note": "1s of O in AcOH, bonded to C, and to Ge of the surface; its own record has a doubt. Its energy was slow to settle, probably as electrons drifted into a level that the hole pulls down, so every functional's value may include some or all of that transfer. Its values, but for PBEsol's, are from a second start, which stops sooner, with less transfer of electrons, and where a transfer is real the first may be the better.", "HSE06": 538.08, "PBEsol": 538.05}, {"member": "EtCOOH", "note": "1s of O in EtCOOH, bonded to C, and to Ge of the surface; its own record has a doubt. Its energy was slow to settle, probably as electrons drifted into a level that the hole pulls down, so every functional's value may include some or all of that transfer.", "PBEsol": 537.83}, {"member": "CF3COOH", "note": "1s of O in CF3COOH, bonded to C, and to Ge of the surface", "r²SCAN": 535.69, "HSE06": 535.61, "PBEsol": 535.79}]}, {"quantity": "shift of the named atom's line from the free molecule's, in eV", "methods_and_checks": ["Plane-wave PAW DFT in VASP 6.6.1, as the difference of total energies with and without a core hole, corrected on a surface for the hole's periodic images. Each functional takes the same structure, which r²SCAN+rVV10 in our DFT code relaxed, mostly from a learned potential's proposal. Each element's binding energies are tied to one measured line, so the functionals' agreement on their size shows little, and it's their changes between members that test them. The runs have a frozen core, and on our test molecules r²SCAN's 2p shifts of Al, Si, P and S were on average 6 to 7% larger than all-electron PySCF's, by up to 0.6 eV, and some metals' were off by as large a share or more. A small shift whose initial- and final-state parts nearly cancel can be off by a larger one. A member with unlike atoms of an element gives the sort that its note names. Unless the quantity names an element, that atom can be of another element from one member to the next, as the one that binds comes first. Outside metals each face has its own zero, its vacuum level, so a change of binding energy between faces includes that of their potentials, and spectra wouldn't show it as it stands. Members can differ in their site and coverage, and their own records have the known errors."], "members": [{"member": "HCOOH", "note": "1s of O in HCOOH, bonded to C, and to Ge of the surface; counted from free HCOOH's O bonded to C; its own record has a doubt. Its energy was slow to settle, probably as electrons drifted into a level that the hole pulls down, so every functional's value may include some or all of that transfer.", "HSE06": -0.93, "PBEsol": -0.99}, {"member": "AcOH", "note": "1s of O in AcOH, bonded to C, and to Ge of the surface; counted from free AcOH's O bonded to C; its own record has a doubt. Its energy was slow to settle, probably as electrons drifted into a level that the hole pulls down, so every functional's value may include some or all of that transfer. Its values, but for PBEsol's, are from a second start, which stops sooner, with less transfer of electrons, and where a transfer is real the first may be the better.", "HSE06": -0.11, "PBEsol": -0.21}, {"member": "EtCOOH", "note": "1s of O in EtCOOH, bonded to C, and to Ge of the surface; counted from free EtCOOH's O bonded to C; its own record has a doubt. Its energy was slow to settle, probably as electrons drifted into a level that the hole pulls down, so every functional's value may include some or all of that transfer.", "HSE06": -0.2, "PBEsol": -0.3}, {"member": "CF3COOH", "note": "1s of O in CF3COOH, bonded to C, and to Ge of the surface; counted from free CF3COOH's O bonded to C", "HSE06": -3.89, "PBEsol": -3.7}]}, {"quantity": "C 1s binding energy from the clean face's vacuum level, in eV", "methods_and_checks": ["Plane-wave PAW DFT in VASP 6.6.1, as the difference of total energies with and without a core hole, corrected on a surface for the hole's periodic images. Each functional takes the same structure, which r²SCAN+rVV10 in our DFT code relaxed, mostly from a learned potential's proposal. Each element's binding energies are tied to one measured line, so the functionals' agreement on their size shows little, and it's their changes between members that test them. The runs have a frozen core, and on our test molecules r²SCAN's 2p shifts of Al, Si, P and S were on average 6 to 7% larger than all-electron PySCF's, by up to 0.6 eV, and some metals' were off by as large a share or more. A small shift whose initial- and final-state parts nearly cancel can be off by a larger one. A member with unlike atoms of an element gives the sort that its note names. Unless the quantity names an element, that atom can be of another element from one member to the next, as the one that binds comes first. Outside metals each face has its own zero, its vacuum level, so a change of binding energy between faces includes that of their potentials, and spectra wouldn't show it as it stands. Members can differ in their site and coverage, and their own records have the known errors."], "members": [{"member": "HCOOH", "note": "1s of C in HCOOH, bonded to H and 2 O; its own record has a doubt. Its energy was slow to settle, probably as electrons drifted into a level that the hole pulls down, so every functional's value may include some or all of that transfer.", "r²SCAN": 293.28, "HSE06": 293.6, "PBEsol": 293.13}, {"member": "AcOH", "note": "1s of C in AcOH, bonded to 2 O and C; its own record has a doubt. Its energy was slow to settle, probably as electrons drifted into a level that the hole pulls down, so every functional's value may include some or all of that transfer.", "r²SCAN": 293.36, "HSE06": 293.72, "PBEsol": 293.14}, {"member": "EtCOOH", "note": "1s of C in EtCOOH, bonded to 2 O and C; its own record has a doubt. Its energy was slow to settle, probably as electrons drifted into a level that the hole pulls down, so every functional's value may include some or all of that transfer.", "r²SCAN": 293.2, "HSE06": 293.56, "PBEsol": 292.94}, {"member": "CF3COOH", "note": "1s of C in CF3COOH, bonded to 2 O and C, and to Ge of the surface", "r²SCAN": 291.55, "HSE06": 291.61, "PBEsol": 291.56}], "agreement": {"margin": 0.1, "all methods": {"on_each_member's_sign": {"agree": 4, "disagree": 0}, "on_each_pair's_order": {"agree": 4, "disagree": 0, "too_close_to_tell": 2}}, "HSE06 against r²SCAN": {"on_each_member's_sign": {"agree": 4, "disagree": 0}, "on_each_pair's_order": {"agree": 4, "disagree": 0, "too_close_to_tell": 2}, "mean_difference": 0.275, "mean_absolute_difference_as_percent_of_the_mean_size": 0.1, "mean_absolute_difference_in_changes_between_members_as_percent_of_their_mean_size": 17.1}, "PBEsol against r²SCAN": {"on_each_member's_sign": {"agree": 4, "disagree": 0}, "on_each_pair's_order": {"agree": 4, "disagree": 0, "too_close_to_tell": 2}, "mean_difference": -0.155, "mean_absolute_difference_as_percent_of_the_mean_size": 0.1, "mean_absolute_difference_in_changes_between_members_as_percent_of_their_mean_size": 16.0}}}, {"quantity": "shift from the substrate's own line, of a surface atom that the species has changed, in eV", "methods_and_checks": ["Plane-wave PAW DFT in VASP 6.6.1, as the difference of total energies with and without a core hole, corrected on a surface for the hole's periodic images. Each functional takes the same structure, which r²SCAN+rVV10 in our DFT code relaxed, mostly from a learned potential's proposal. Each element's binding energies are tied to one measured line, so the functionals' agreement on their size shows little, and it's their changes between members that test them. The runs have a frozen core, and on our test molecules r²SCAN's 2p shifts of Al, Si, P and S were on average 6 to 7% larger than all-electron PySCF's, by up to 0.6 eV, and some metals' were off by as large a share or more. A small shift whose initial- and final-state parts nearly cancel can be off by a larger one. A member with unlike atoms of an element gives the sort that its note names. Unless the quantity names an element, that atom can be of another element from one member to the next, as the one that binds comes first. Outside metals each face has its own zero, its vacuum level, so a change of binding energy between faces includes that of their potentials, and spectra wouldn't show it as it stands. Members can differ in their site and coverage, and their own records have the known errors."], "members": [{"member": "HCOOH", "note": "3d5/2 of surface Ge bonded to 3 Ge, and to O of the species", "r²SCAN": 0.49, "HSE06": 0.55, "PBEsol": 0.44}, {"member": "AcOH", "note": "3d5/2 of surface Ge bonded to 3 Ge, and to O of the species", "r²SCAN": 0.52, "HSE06": 0.57, "PBEsol": 0.47}, {"member": "EtCOOH", "note": "3d5/2 of surface Ge bonded to 3 Ge, and to O of the species", "r²SCAN": 0.53, "HSE06": 0.59, "PBEsol": 0.47}, {"member": "CF3COOH", "note": "3d5/2 of surface Ge bonded to 3 Ge, and to O of the species", "r²SCAN": 0.22, "HSE06": 0.25, "PBEsol": 0.2}], "agreement": {"margin": 0.1, "all methods": {"on_each_member's_sign": {"agree": 4, "disagree": 0}, "on_each_pair's_order": {"agree": 3, "disagree": 0, "too_close_to_tell": 3}}, "HSE06 against r²SCAN": {"on_each_member's_sign": {"agree": 4, "disagree": 0}, "on_each_pair's_order": {"agree": 3, "disagree": 0, "too_close_to_tell": 3}, "mean_difference": 0.05, "mean_absolute_difference_as_percent_of_the_mean_size": 11.4, "mean_absolute_difference_in_changes_between_members_as_percent_of_their_mean_size": 10.4}, "PBEsol against r²SCAN": {"on_each_member's_sign": {"agree": 4, "disagree": 0}, "on_each_pair's_order": {"agree": 3, "disagree": 0, "too_close_to_tell": 3}, "mean_difference": -0.045, "mean_absolute_difference_as_percent_of_the_mean_size": 10.2, "mean_absolute_difference_in_changes_between_members_as_percent_of_their_mean_size": 12.5}}}]}